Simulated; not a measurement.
{"film": "amorphous In–Ga–Zn oxide (In:Ga:Zn = 2:3:1)", "defect": "an oxygen vacancy", "method": "Plane-wave PAW DFT in VASP 6.6.1, with the potentials In_d, Ga_d_GW, Zn, O and H, at 450 eV, in a periodic amorphous cell of about 72 metal atoms, made self-consistent at the one k-point (¼, ¼, ¼). Each run begins with a rough one in PBEsol, which in a charged cell gives a BRMIX warning, as it starts from neutral atoms. Every run is a single point at a structure that r²SCAN relaxed in our DFT code, in a cell that a learned potential had quenched. A defect's structure is a minimum from a search about one site. It needn't be the lowest there, nor its charge the stable one. The cell has one defect for about 100 O, and a uniform background cancels any charge. Its O are matched to the perfect film's by the least movement, which also names any vacant site, and a distance from the defect is from the nearest of that site and its H. r²SCAN and LAK are meta-GGAs, and HSE06 is a screened hybrid. A quadrupole coupling, as NMR sees it, is C_Q = eQV_zz/h, where V_zz is the largest principal value in size of the electric field gradient at the nucleus, with the atoms at rest and no spin. η is that tensor's asymmetry, from 0 to 1, and near 1 the sign of C_Q means little. Q is 2.85783 for ²H, −25.58 for ¹⁷O, 772 for ¹¹⁵In, 107 for ⁷¹Ga and 122 for ⁶⁷Zn, in mb (Pyykkö, Mol. Phys. 116, 1328, 2018), the last good to 8%. The cores are frozen, so their polarisation is left out. The atoms described are any H, any hydroxyl's O, the nearest metal to any H on metal and, where electrons are trapped, the nearby metal or pair of metals whose spheres gain most s electrons in r²SCAN. Beside an H, those must also match the metals that hold the electrons in our DFT code. If that leaves no O or no metal, the most changed one is added, which is that within 4 Å whose 1s level the defect moves most, up or down. In, Ga and Zn count as bonded to O within 2.65, 2.35 and 2.5 Å, and to H within 2.45, 2.2 and 2.25, and H to O within 1.3.", "film's_making": "The film is modelled by 8 cubic, periodic and stoichiometric cells of 174 atoms, with no surface and no hydrogen of their own. A learned potential cooled each from a melt, at 10 K/ps from 1,900 to 700 K, at no pressure. r²SCAN relaxed the cells to zero pressure, though a cube keeps a shear stress of about 1 GPa, and aged them: it put a vacancy (neutral, and +2) or a proton at each O, or a hydride beside each metal atom, relaxed, undid that and relaxed again, and kept any form that was over 0.04 eV lower with no O–O or metal–metal bond. A wider search can still find lower ones. A sputtered or ALD film isn't made so, and its structure may differ.", "known_errors": "Against PySCF's r²SCAN with all electrons in 11 small molecules, the gradients at In, Ga and Zn were on average 10 to 12% too small with the usual potentials, and 2 to 4% with semicore ones, which free the next s and p shells. With either they were about 4% too small at O, and 3% too large at H. In four cells of amorphous InGaZnO₄, semicore potentials raised In's by 10%, Ga's by 9% and Zn's by 4%. No value here is corrected for that. In five defects' cells with the usual potentials, a cutoff of 600 eV or four k-points moved an element's in r²SCAN by under 1% on average. No larger cell was tried, and no second code has repeated a film.", "lab_check": "Against seven measured couplings of Zn, Ga and O in crystalline oxides and hydroxides, r²SCAN's median miss was 20%, which misses our bar of 15%, LAK's 20% and HSE06's 18%. r²SCAN's were 20 to 26% too small at three Ga, 43% at the one Zn, and up to 17% too large at three O. With semicore potentials, which we tried afterwards, its median miss was 18%. We found none at In or H, or in a film.", "series": "Quadrupole couplings: oxygen vacancies in amorphous In–Ga–Zn oxide (In:Ga:Zn = 2:3:1)", "cell": {"name": "cell 5, site 133", "atoms_with_no_defect": "In24 Ga36 Zn12 O102", "side_Å": 12.95, "film's_density_g/cm³": 5.81}, "charge": "+2", "metals_about_the_vacant_site_in_the_perfect_film": "In2GaZn", "atoms_within_4_Å_of_the_defect_or_described_below,_by_their_numbers_in_this_cell,_xyz_in_Å": "the vacant site: 0.00 0.00 0.00; In 16: 0.73 -1.59 1.43; Zn 68: -0.23 1.74 1.55; O 143: 0.87 0.37 2.32; O 91: -1.90 -1.37 1.00; O 95: 2.45 -0.63 0.49; O 81: 0.13 -2.72 -0.21; O 138: -2.08 -0.38 -1.90; O 105: -2.02 1.98 0.50; In 10: -2.88 0.14 -0.03; Ga 47: 2.68 -0.07 -1.23; O 149: 0.25 3.01 0.22; O 127: 1.75 0.97 -2.35; Ga 26: 2.78 0.74 1.81; O 74: -0.83 2.58 -2.34; O 82: 2.96 2.12 0.59; Ga 46: -1.36 3.38 -0.70; O 137: 2.58 -1.73 -2.14; In 2: -1.76 -3.46 0.13; Ga 39: 1.00 2.54 -2.77; In 5: 1.09 -3.19 -2.03", "nuclei": [{"nucleus": "¹⁷O of atom 95", "is": "the most changed O within 4 Å", "neighbours_(and_how_many_O_each_metal_has)": "Ga at 1.82 Å (4 O), Ga at 1.93 Å (5 O), In at 2.19 Å (5 O), Zn at 2.31 Å (5 O)", "from_the_defect_Å": 2.58, "in_the_perfect_film": "Ga at 1.88 Å (4 O), Ga at 1.93 Å (5 O), Zn at 2.17 Å (5 O), In at 2.29 Å (6 O)", "moved_from_there_Å": 0.17, "in_the_perfect_film_in_r²SCAN": {"C_Q_MHz": -3.23, "η": 0.35}, "C_Q_MHz": {"r²SCAN": -3.08, "LAK": -2.89, "HSE06": -3.21}, "η": {"r²SCAN": 0.69, "LAK": 0.68, "HSE06": 0.7}}, {"nucleus": "⁶⁷Zn of atom 68", "is": "the most changed metal within 4 Å", "neighbours": "O at 1.90, 1.92, 2.01 and 2.08 Å; nearest metal Ga at 3.01 Å", "from_the_defect_Å": 2.35, "in_the_perfect_film": "O at 1.92, 1.98, 2.11, 2.11 and 2.23 Å; nearest metal Ga at 2.92 Å", "moved_from_there_Å": 0.29, "in_the_perfect_film_in_r²SCAN": {"C_Q_MHz": 22.1, "η": 0.85}, "C_Q_MHz": {"r²SCAN": 26.7, "LAK": 27.1, "HSE06": 27.2}, "η": {"r²SCAN": 0.82, "LAK": 0.82, "HSE06": 0.87}}], "other_atoms_within_4_Å": {"columns": "the atom (and its neighbours), its distance from the defect in Å, C_Q in MHz in the perfect film in r²SCAN, the same here in r²SCAN, LAK and HSE06, and η here in r²SCAN", "rows": ["In 16 (5 O, was 6 O) 2.26 263 -196 -194 -208 0.68", "O 143 (InGa2Zn) 2.51 -1.00 2.11 2.00 2.17 0.68", "O 91 (In2Ga) 2.55 4.11 -3.03 -2.78 -3.22 0.62", "O 81 (In3) 2.73 4.07 5.37 4.94 5.67 0.44", "O 138 (In2Ga) 2.85 5.36 5.10 4.64 5.34 0.70", "O 105 (In2GaZn) 2.87 4.54 3.27 3.16 3.39 0.59", "In 10 (5 O) 2.89 246 191 188 202 0.66", "Ga 47 (4 O) 2.95 21.1 -23.0 -23.1 -24.0 0.10", "O 149 (InGaZn) 3.02 4.64 4.48 4.09 4.68 0.29", "O 127 (Ga2) 3.08 -4.80 -6.20 -5.74 -6.50 0.34", "Ga 26 (5 O) 3.40 -14.1 -12.2 -12.2 -12.8 0.58", "O 74 (InGa2) 3.59 5.94 6.02 5.60 6.26 0.33", "O 82 (InGa2) 3.68 5.27 4.27 4.02 4.42 0.57", "Ga 46 (5 O, was 4 O) 3.71 -13.4 8.4 8.5 8.5 0.87", "O 137 (InGaZn) 3.77 4.84 3.57 3.28 3.73 0.94", "In 2 (6 O) 3.88 162 -147 -145 -156 0.54", "Ga 39 (4 O) 3.89 -15.2 -16.6 -16.6 -17.3 0.26", "In 5 (5 O) 3.94 -207 -220 -217 -232 0.64"]}, "run_times": ["r²SCAN ground state, with core levels and field gradients, in VASP, 2 runs (173 to 174 atoms): 705 to 768 s each on 16 vCPUs (AMD EPYC, Intel Xeon).", "LAK ground state, with core levels and field gradients, in VASP (173 atoms): 838 s on 16 vCPUs (Intel Xeon).", "HSE06 ground state, with core levels and field gradients, in VASP (173 atoms): 2,530 s on 16 vCPUs (AMD EPYC)."]}